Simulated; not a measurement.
{"formula": "Ta3NbMn2", "space_group": "P4/mmm", "property": "orbital make-up of the electronic states", "method": {"name": "r²SCAN, with Löwdin's projections of the states", "program": "our DFT code", "known_error": "In our tests on 61 crystals, our DFT code and VASP agreed within 0.05 eV on a centre and 1 point on a share nine times in ten, but another choice of orbitals often changes a share by 10 to 60% of itself, and typically moves a centre by 0.1 eV, or by 0.3 for an early metal's d and 0.7 for a metal's p."}, "notes": ["Our DFT code projects the states on free atoms' orbitals, made orthogonal by Löwdin's method, and our own script averages over energy, so counts and shares are approximate.", "A shell's centre is the mean energy of the middle 80% of its filled states, over all its element's atoms, and its marks are the means around their 10% and 90% points. Its count includes its share of the bonds, so a formally empty shell has one too.", "Energies are from the Fermi level, and states are counted down to −12 eV, or −17 for Ta 5d and Nb 4d. A shell may have gaps between its marks, so its centre is a mean and needn't be a level. Weight in a distant band can pull a mark far out, and the centre too.", "Densities of states are of both spins, and are converged to about 5%, except beside narrow peaks and in dips. Those at the Fermi level are averaged over about 0.1 eV, so beside a steep edge they take in its tail.", "The rest of the states lies in shells that aren't named, such as most elements' outer s, or in no orbital, as between the atoms. Most metals' empty p shells aren't projected on, so their neighbours' counts and shares take in part of that weight.", "These states are calculated without spin–orbit coupling, which would split Ta 5d."], "structure": {"cell": {"a": 3.096, "c": 9.683}, "sites": [["Ta", "1a", 0, 0, 0], ["Ta", "2g", 0, 0, 0.3118], ["Nb", "1d", 0.5, 0.5, 0.5], ["Mn", "2h", 0.5, 0.5, 0.1564]], "relaxed_in": "r²SCAN", "starting_structure": "a calculated one from the Alexandria database"}, "values": {"filled_shells": {"Ta 5d": {"electrons_per_atom": 4.0, "centre_eV": -2.53, "lower_mark_eV": -4.3, "upper_mark_eV": -0.8}, "Nb 4d": {"electrons_per_atom": 4.3, "centre_eV": -2.09, "lower_mark_eV": -4.1, "upper_mark_eV": -0.5}, "Mn 3d": {"electrons_per_atom": 5.9, "centre_eV": -1.89, "lower_mark_eV": -3.6, "upper_mark_eV": -0.9}}, "states_at_the_fermi_level_per_eV_per_atom": 0.46, "mean_states_per_eV_per_atom_in_ranges_from_the_fermi_level": {"−1.5 to 0 eV": 1.13, "−0.3 to 0 eV": 0.53, "0 to 0.3 eV": 0.48, "0 to 1.5 eV": 0.94}, "shares_at_the_fermi_level_percent": {"Ta 5d": 34, "Nb 4d": 25, "Mn 3d": 22, "the rest": 19}, "states_at_the_fermi_level_per_eV_per_atom_of_its_element": {"Ta 5d": 0.31, "Nb 4d": 0.71, "Mn 3d": 0.31}}, "ground_state": {"method": "r²SCAN", "program": "our DFT code", "energy_above_hull_meV_per_atom": 52, "magnetic_order": "none"}, "notes_on_the_results": {"notes": ["Within 1.5 eV of the Fermi level the density of states, per eV and atom and averaged over about 0.1 eV, is highest (1.89) at −1.20 eV. It stays above half of that from −2.58 to −0.73 eV, which reaches beyond those 1.5 eV. Within 1.5 eV of the Fermi level it is lowest (0.44) at +0.75 eV."]}, "run_times": {"this_property": ["Our DFT code, r²SCAN single point with density of states (6 atoms, 484 k-points, 3,087-point k-mesh for the density of states): 30 s on 4 vCPUs (AMD EPYC)."]}}